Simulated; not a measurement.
{"formula": "CsTlBr2", "space_group": "R-3m", "property": "orbital make-up of the electronic states", "method": {"name": "r²SCAN+rVV10, with Löwdin's projections of the states", "program": "our DFT code", "known_error": "In our tests on 61 crystals, our DFT code and VASP agreed within 0.05 eV on a centre and 1 point on a share nine times in ten, but another choice of orbitals often changes a share by 10 to 60% of itself, and typically moves a centre by 0.1 eV, or by 0.3 for an early metal's d and 0.7 for a metal's p."}, "notes": ["Our DFT code projects the states on free atoms' orbitals, made orthogonal by Löwdin's method, and our own script averages over energy, so counts and shares are approximate.", "A shell's centre is the mean energy of the middle 80% of its filled states, over all its element's atoms, and its marks are the means around their 10% and 90% points. Its count includes its share of the bonds, so a formally empty shell has one too.", "Energies are from the valence-band top, and states are counted down to −17 eV. A shell may have gaps between its marks, so its centre is a mean and needn't be a level. Weight in a distant band can pull a mark far out, and the centre too.", "The shares of the highest filled and the lowest empty state are means over any states that are degenerate with them. Those within 0.3 eV can differ, since a flatter band nearby can outweigh that state.", "The rest of the states lies in shells that aren't named, such as most elements' outer s, or in no orbital, as between the atoms. Most metals' empty p shells aren't projected on, so their neighbours' counts and shares take in part of that weight.", "The empty d shell of Cs isn't projected on, so the other atoms' shares take in part of that weight.", "These states are calculated without spin–orbit coupling, which would split Br 4p, Cs 5p and Tl 6p.", "The remaining notes are on the crystal's structure and ground state.", "Without spin–orbit coupling, the gap in r²SCAN+rVV10 of a halide of Tl or Pb is typically about 10% too narrow.", "With spin–orbit coupling a gap in r²SCAN+rVV10 is usually too narrow, so it needn't be nearer the real one than the gap without."], "values": {"filled_shells": {"Cs 5p": {"electrons_per_atom": 6.0, "centre_eV": -7.06, "lower_mark_eV": -7.2, "upper_mark_eV": -7.0}, "Tl 6s": {"electrons_per_atom": 2.0, "centre_eV": -3.27, "lower_mark_eV": -4.1, "upper_mark_eV": -0.1}, "Tl 6p": {"electrons_per_atom": 0.8, "centre_eV": null, "lower_mark_eV": null, "upper_mark_eV": -1.3}, "Br 4p": {"electrons_per_atom": 5.6, "centre_eV": -1.19, "lower_mark_eV": -2.3, "upper_mark_eV": -0.4}}, "shares_within_0.3_eV_of_the_valence_band_top_percent": {"Br 4p": 72, "Tl 6s": 25, "the rest": 3}, "shares_within_0.3_eV_of_the_conduction_band_bottom_percent": {"Tl 6p": 66, "Br 4p": 2, "the rest": 31}, "shares_of_the_highest_filled_state_percent": {"Br 4p": 72, "Tl 6s": 25, "the rest": 2}, "shares_of_the_lowest_empty_state_percent": {"Tl 6p": 64, "Br 4p": 1, "the rest": 35}}, "structure": {"cell": {"a": 4.886, "c": 23.87}, "sites": [["Cs", "3a", 0, 0, 0], ["Tl", "3b", 0, 0, 0.5], ["Br", "6c", 0, 0, 0.242]], "relaxed_in": "r²SCAN+rVV10", "starting_structure": "a calculated one from the Alexandria database"}, "ground_state": {"method": "r²SCAN+rVV10", "program": "our DFT code", "energy_above_hull_meV_per_atom": 48, "magnetic_order": "none"}, "notes_on_the_results": {"notes": ["Part of Tl 6p lies far down, among the s bands, which pull its lower mark down to −13.5 eV, and can pull its centre too, which comes out at −3.27 eV, so neither is given as a value.", "The highest energy at which Cs 5p holds most of the states is −6.93 eV, and the next band begins 2.80 eV above that."]}, "run_times": {"this_property": ["Our DFT code, r²SCAN+rVV10 single point with density of states (4 atoms, 6×6×6 k-mesh, 13×13×13 k-mesh for the density of states): 13 s on 16 vCPUs (Intel Xeon)."]}}